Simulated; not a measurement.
{"formula": "Ag3GaAl6", "space_group": "P-3m1", "property": "relaxed structure and formation energy", "method": {"name": "r²SCAN", "program": "dft", "known_error": "On alloys and other crystals with few anions or none in our tests, it missed measured formation enthalpies by 0.05 eV per atom and volumes by 1.5% on average. Its competing phases and elements may have used any of our builds. Put on one zero, their energies agreed within 0.13 meV per atom in nine of ten, but about one magnetic run in fifty ended in another state."}, "notes": ["A learned potential took the relaxation's first steps, and DFT finished it. No distortion of lower symmetry was looked for, except any that an order of spins or orbitals brings, so the crystal may be unstable against one.", "The hull is built from a list of measured and predicted phases of these elements, in the same method. Most of those were relaxed by a learned potential and then loosely by DFT, which in a few left the potential's cell as it was.", "In our tests the cohesive energies of 22 transition metals missed by 0.4 eV per atom on average, and a compound carries its elements' errors in proportion.", "The states at the Fermi level are averaged over about 0.1 eV.", "A label such as Ag1 counts that element's sites, in the structure's order.", "The formation energy is relative to fcc Ag, α-Ga and fcc Al.", "Our list of phases has no other structure of this formula, so none was compared."], "values": {"formation_energy_eV_per_atom": 0.018, "energy_above_hull_meV_per_atom": 44, "cohesive_energy_eV_per_atom": 3.28, "band_gap_eV": 0.0, "states_at_fermi_level_per_eV_per_atom": 0.31, "unenhanced_sommerfeld_coefficient_mJ_per_K2_per_mol_of_atoms": 0.73, "density_g_per_cm3": 5.6, "volume_Å3_per_atom": 16.47, "magnetic_order": "none", "dimensions_of_bonding": 3, "is_polar": false, "nearest_neighbours_Å": {"Ag–Al": 2.77, "Ga–Al": 2.83}, "neighbours": {"Ag1": "6 Al at 2.77 Å and 6 Ag at 2.92 Å [cuboctahedron]", "Ag2": "6 Al (3 at 2.78 and 3 at 2.83 Å) and 6 Ag at 2.92 Å [cuboctahedron]", "Ga": "6 Al at 2.83 Å and 6 Ga at 2.92 Å [cuboctahedron]", "Al1": "3 Ag at 2.77 Å and 9 Al (3 at 2.79 and 6 at 2.92 Å) [cuboctahedron]", "Al2": "3 Ag at 2.83 Å, 3 Ga at 2.83 Å and 6 Al at 2.92 Å [anticuboctahedron]", "Al3": "3 Ag at 2.78 Å and 9 Al (3 at 2.79 and 6 at 2.92 Å) [cuboctahedron]"}, "lowest_mixture_of_other_formulas": [{"formula": "AgAl", "space_group": "Pmmn", "share_of_atoms": 0.6, "formation_energy_eV_per_atom": -0.043, "structure_is_from": "Alexandria"}, {"formula": "Al", "share_of_atoms": 0.3}, {"formula": "Ga", "share_of_atoms": 0.1}], "energy_above_that_mixture_meV_per_atom": 44}, "structure": {"cell": {"a": 2.917, "c": 22.348}, "sites": [["Ag", "1a", 0, 0, 0], ["Ag", "2c", 0, 0, 0.2966], ["Ga", "1b", 0, 0, 0.5], ["Al", "2d", "1/3", "2/3", 0.0985], ["Al", "2d", "1/3", "2/3", 0.3983], ["Al", "2d", "1/3", "2/3", 0.8021]], "relaxed_in": "r²SCAN", "before_relaxation": {"source": "a calculated one from the Alexandria database", "space_group": "P-3m1", "cell": {"a": 2.938, "c": 22.83}, "sites": [["Ag", "1a", 0, 0, 0], ["Ag", "2c", 0, 0, 0.2936], ["Ga", "1b", 0, 0, 0.5], ["Al", "2d", "1/3", "2/3", 0.0973], ["Al", "2d", "1/3", "2/3", 0.3943], ["Al", "2d", "1/3", "2/3", 0.8042]]}}, "notes_on_the_results": {"notes": ["The relaxed crystal is itself among the listed phases, one from Alexandria.", "No lower state came from starting with parallel spins."]}, "run_times": {"relaxation_and_ground_state": ["The learned potential PET-MAD, first guess at the structure, which DFT may not use (10 atoms): 9 s on 4 vCPUs (AMD EPYC).", "r²SCAN single point, 5 runs (10 atoms): from 9 s (64 k-points, spin-polarised) to 17 s (867 k-points) on 4 vCPUs (AMD EPYC), summing to 66 s.", "r²SCAN relaxation, 2 runs (10 atoms): 13 s (338 k-points, 11 steps) and 13 s (867 k-points, 7 steps) on 16 vCPUs (AMD EPYC).", "r²SCAN single point with band energies (10 atoms, 392 k-points, bands at 167 k-points): 7 s on 16 vCPUs (AMD EPYC).", "Together these used 14 vCPU-minutes."]}}